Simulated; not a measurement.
{"property": "hyperfine couplings of a paramagnetic defect, as ESR and ENDOR would see them", "host": "β-Ga₂O₃", "formula": "Ga2O3", "defect": "Be on a site of Ga", "symbol": "Be_Ga", "charge": 1, "spin_S": "1", "lies_on": "site 1 of Ga's 2 kinds (4 O at a mean 1.84 Å in the crystal)", "method": "Every coupling is calculated by DFT, and not measured, in the plane-wave PAW program VASP 6.6.1 (a patched build), with the tensors as in Szász, Hornos, Marsman and Gali (Phys. Rev. B 88, 075202). Each is under its method's name: the screened hybrid HSE06; DD-PBE0, an unscreened hybrid with a share of 1/ε∞ = 0.265 of exact exchange (with ε∞ from r²SCAN in our DFT code); the meta-GGA r²SCAN; or the GGA PBEsol. With less exact exchange a trapped carrier tends to spread further. The cell has 170 sites, on r²SCAN's lattice from our DFT code, with the Γ point alone, a cutoff of 405 eV and the PAW files Be_sv, Ga_d_GW and O. The starting structure and the spin came from an earlier search over sites, shapes and spins, in r²SCAN and HSE06 in our DFT code. HSE06 relaxed it at that spin, aiming at forces under 0.05 eV/Å. Each method was then made self-consistent at that one structure and spin, from HSE06's orbitals. The contact term includes VASP's perturbative term for the core's polarisation at O, which VASP finds with a GGA's potential in every method. It leaves out the frozen core's polarisation at Ga. No zero-field splitting is given, since this method can't give one for spins on heavier atoms or on separate anions. The calculation is scalar-relativistic, with no spin–orbit coupling, and so has no g shift and no orbital term. It has no vibrations either. Nuclear spins, moments and abundances are from EasySpin's table, after Stone (IAEA INDC(NDS)-0658 and 0650).", "lab_check": "For nuclei other than transition-metal guests' own, the method passed its check against 73 measured couplings of 45 centres: HSE06's median error in a coupling's size was 7%, with 65 within 30%. DD-PBE0's was 7%, r²SCAN's 10% and PBEsol's 19%. HSE06's median error in 16 measured quadrupole couplings' sizes was 8%, and 58 of 71 centres had the point group of their source's model. Signs weren't checked, and many of the measured values were read from abstracts or from others' tables. Another 8 measured centres have no finished calculation.", "known_error": "In tests in HSE06 on a few centres, the largest coupling of the atom with the most spin changed by up to 7% in a cell twice as large (5 centres, in SiC, AlN, Si₃N₄ and HfO₂), by up to 3% with a higher cutoff and finer grids (9 centres), and by under 1% when relaxed further (10). In the first two of those tests, weaker couplings changed by up to 11% and 6%. All of those were at the Γ point. For five more centres in smaller cells of InGaZnO₄, In₂O₃ and ZnO, three of them at a mean-value point, the higher cutoff and finer grids changed none by over 4%. In narrower gaps the spin reaches further, and the errors are larger: for Se⁺ in Si, in PBEsol, 512 sites on a mesh changed the nearest Si's coupling by about 20%, and a weaker one by over a factor of two. Each PAW file was tested on a few small radicals or free ions, against all-electron X2C in PySCF in the same functional, with the coupling's operator by our own code. Each isotope below has VASP's error in a for the worst test with s-like spin, and for the worst with pure p or d spin, whose a comes from polarisation alone, where there was such a test. Those errors are percentages of the all-electron HSE06 value, and a positive one lies on the side away from zero. With p or d spin, much of r²SCAN's and PBEsol's difference from HSE06 in a is this error in the core's treatment, so b and the atoms' spins compare the functionals more fairly. The field gradients weren't tested in that way. Quadrupole couplings of B, Zn, Ga, Ge and In may be somewhat off. Searching 61 defects again, with three times the random moves, found a lower state at 7 of their 183 stable charges (4%).", "definitions": "Couplings are for H = S·A·I, with the state's whole spin S, and include the sign of the isotope's magnetic moment. The isotropic part a is the contact term. The axial part b is half of the dipolar principal value of largest size, so an axial tensor has a + 2b along its axis and a − b across it. At g = 2, 28.0 MHz splits a line by 1 mT. Vzz is the electric field gradient's principal value of largest size, and η is |Vxx − Vyy|/|Vzz|. In the methods other than HSE06, b and Vzz are from the principal values whose axes lie nearest to HSE06's. An atom's spin is the net spin, in electrons, of all the space that is nearer to it than to any other atom, so a vacancy's is shared among its neighbours. The parts by angular momentum are those within its PAW sphere, which misses much of a diffuse orbital and can take in some of a neighbour's. Places are in Å from the defect's middle. They and the axes are in the Cartesian frame of the primitive cell below. A small v is a vacancy.", "notes": ["The search met a lower state, at this charge or another, in which the host had rearranged further or another defect had formed. That state wasn't taken as a start.", "The quadrupole coupling of Be may be somewhat too large, through its PAW file.", "In r²SCAN the a of Be is a little rough. "], "structure_in_HSE06": {"in_words": "One Be lies on a 4-fold site of Ga, with 4 O at 1.59 to 1.79 Å.", "atoms_as_element_x_y_z_spin": ["Be 0.00 0.00 0.00 -0.01", "O 0.94 1.28 0.07 0.03", "O -1.26 -0.07 1.01 0.01", "O 0.90 -1.47 0.18 0.74", "O -0.33 -0.11 -1.76 0.93", "O 0.49 -1.61 2.57 0.21"]}, "spin_on_all_atoms_by_element": {"HSE06": {"Be": -0.01, "Ga": -0.04, "O": 2.05}, "DD-PBE0": {"Be": -0.01, "Ga": -0.04, "O": 2.05}, "r²SCAN": {"Be": -0.02, "Ga": -0.04, "O": 2.06}, "PBEsol": {"Be": -0.01, "Ga": -0.03, "O": 2.04}}, "isotopes": {"⁹Be": {"I": "3/2", "γ/2π_MHz/T": -5.983, "Q_barn": 0.0529, "natural_abundance_percent": 100.0, "tests_on_radicals": {"with s-like spin": {"all_electron_a_in_HSE06_MHz": -180, "VASP's_error_percent": {"HSE06": 0, "r²SCAN": -8, "PBEsol": 1}}, "VASP's_error_in_b_in_HSE06_percent": -4}}, "¹⁷O": {"I": "5/2", "γ/2π_MHz/T": -5.774, "Q_barn": -0.0256, "natural_abundance_percent": 0.038, "tests_on_radicals": {"with s-like spin": {"all_electron_a_in_HSE06_MHz": -275, "VASP's_error_percent": {"HSE06": 3, "r²SCAN": 15, "PBEsol": 6}}, "with pure p spin": {"all_electron_a_in_HSE06_MHz": -58.8, "VASP's_error_percent": {"HSE06": 5, "r²SCAN": 69, "PBEsol": 19}}, "VASP's_error_in_b_in_HSE06_percent": 2}}, "⁶⁹Ga": {"I": "3/2", "γ/2π_MHz/T": 10.248, "Q_barn": 0.171, "natural_abundance_percent": 60.108, "tests_on_radicals": {"with s-like spin": {"all_electron_a_in_HSE06_MHz": 1783, "VASP's_error_percent": {"HSE06": -1, "r²SCAN": -3, "PBEsol": 0}}, "with pure p spin": {"all_electron_a_in_HSE06_MHz": -310, "VASP's_error_percent": {"HSE06": 22, "r²SCAN": 31, "PBEsol": 5}}, "VASP's_error_in_b_in_HSE06_percent": -2}}}, "about_the_shells": "No symmetry was imposed on the runs. The approximate point group has those of the crystal's operations that keep the nearby atoms within 0.07 Å (0.2 Å in a flexible network, if its bonds match), and the main spins and their couplings within 15%, in HSE06 or on a mesh if one was run. Spins and tensors are averaged over it, since the supercell and its k-point often have less symmetry than the defect. Where they split like nuclei by more than that, the group found is too low. A shell is the nuclei of one element that lie about as far from the defect's middle and whose principal values match within about 5% of the largest, by symmetry or by chance. Its values are their mean, and its place, neighbours and axis are those of one of them. Only the defect's own atoms, those with the most spin and the most strongly coupled are given, and none that lies nearly as close to the defect's image in the next cell. The values are for one frozen structure, whose spin can be gathered on fewer atoms than ESR finds. A real centre that hops or tunnels between like distortions shows their average, and one on another of the host's sites may differ.", "approximate_point_group": "C1", "shells": [{"nucleus": "⁹Be", "count": 1, "role": "the defect's own", "place_Å": "0.00 0.00 0.00", "from_the_nearest_atom_with_the_most_spin_Å": 1.79, "neighbours": "4 O at 1.59 to 1.79 Å", "spin_on_each_atom": {"HSE06": -0.014, "DD-PBE0": -0.013, "r²SCAN": -0.016, "PBEsol": -0.012}, "spin_in_its_sphere_in_HSE06": {"s": -0.005, "p": -0.013}, "isotropic_a_MHz": {"HSE06": 3.07, "DD-PBE0": 3.06, "r²SCAN": 3.32, "PBEsol": 2.45}, "axial_b_MHz": {"HSE06": 0.63, "DD-PBE0": 0.64, "r²SCAN": 0.54, "PBEsol": 0.41}, "principal_values_in_HSE06_MHz": [4.33, 2.72, 2.16], "axis_of_b_in_HSE06": "0.85 0.52 -0.11", "quadrupole_coupling_eQVzz/h_MHz": {"HSE06": -0.96, "DD-PBE0": -0.97, "r²SCAN": -0.84, "PBEsol": -0.74}, "η_in_HSE06": 0.81}, {"nucleus": "¹⁷O", "count": 1, "role": "the one with the most spin in HSE06", "place_Å": "-0.33 -0.11 -1.76", "neighbours": "1 Be at 1.79 Å and 2 Ga at 2.15 to 2.18 Å", "spin_on_each_atom": {"HSE06": 0.928, "DD-PBE0": 0.934, "r²SCAN": 0.856, "PBEsol": 0.695}, "spin_in_its_sphere_in_HSE06": {"s": 0.014, "p": 0.736}, "isotropic_a_MHz": {"HSE06": -27.9, "DD-PBE0": -28.7, "r²SCAN": -52.7, "PBEsol": -14.1}, "core's_part_of_a_in_HSE06_MHz": 58.4, "axial_b_MHz": {"HSE06": -65.9, "DD-PBE0": -66.4, "r²SCAN": -60.7, "PBEsol": -45.0}, "principal_values_in_HSE06_MHz": [-160, 40.3, 35.6], "axis_of_b_in_HSE06": "1.00 0.08 -0.01", "quadrupole_coupling_eQVzz/h_MHz": {"HSE06": -14.1, "DD-PBE0": -14.3, "r²SCAN": -12.4, "PBEsol": -7.88}, "η_in_HSE06": 0.17}, {"nucleus": "¹⁷O", "count": 1, "place_Å": "0.90 -1.47 0.18", "from_the_nearest_atom_with_the_most_spin_Å": 2.67, "neighbours": "1 Be at 1.73 Å and 2 Ga at 1.93 to 2.13 Å", "spin_on_each_atom": {"HSE06": 0.744, "DD-PBE0": 0.756, "r²SCAN": 0.659, "PBEsol": 0.558}, "spin_in_its_sphere_in_HSE06": {"s": 0.014, "p": 0.617}, "isotropic_a_MHz": {"HSE06": -33.0, "DD-PBE0": -33.7, "r²SCAN": -48.5, "PBEsol": -16.4}, "core's_part_of_a_in_HSE06_MHz": 49.8, "axial_b_MHz": {"HSE06": -57.7, "DD-PBE0": -58.7, "r²SCAN": -51.5, "PBEsol": -42.5}, "principal_values_in_HSE06_MHz": [-148, 24.8, 24.6], "axis_of_b_in_HSE06": "-0.21 -0.09 0.97", "quadrupole_coupling_eQVzz/h_MHz": {"HSE06": -10.1, "DD-PBE0": -10.4, "r²SCAN": -8.1, "PBEsol": -5.47}, "η_in_HSE06": 0.21}, {"nucleus": "¹⁷O", "count": 1, "place_Å": "0.49 -1.61 2.57", "from_the_nearest_atom_with_the_most_spin_Å": 4.65, "neighbours": "3 Ga at 1.87 to 1.99 Å", "spin_on_each_atom": {"HSE06": 0.211, "DD-PBE0": 0.203, "r²SCAN": 0.236, "PBEsol": 0.239}, "spin_in_its_sphere_in_HSE06": {"s": 0.007, "p": 0.186}, "isotropic_a_MHz": {"HSE06": -23.6, "DD-PBE0": -23.8, "r²SCAN": -26.6, "PBEsol": -15.4}, "core's_part_of_a_in_HSE06_MHz": 15.3, "axial_b_MHz": {"HSE06": -18.0, "DD-PBE0": -17.4, "r²SCAN": -19.7, "PBEsol": -19.1}, "principal_values_in_HSE06_MHz": [-59.6, -5.59, -5.53], "axis_of_b_in_HSE06": "-0.23 -0.02 0.97", "quadrupole_coupling_eQVzz/h_MHz": {"HSE06": 1.66, "DD-PBE0": 1.79, "r²SCAN": 1.18, "PBEsol": 1.31}, "η_in_HSE06": 0.02}, {"nucleus": "⁶⁹Ga", "count": 1, "place_Å": "-0.03 -3.10 -0.25", "from_the_nearest_atom_with_the_most_spin_Å": 3.37, "neighbours": "4 O at 1.81 to 1.93 Å", "spin_on_each_atom": {"HSE06": -0.007, "DD-PBE0": -0.007, "r²SCAN": -0.007, "PBEsol": -0.004}, "spin_in_its_sphere_in_HSE06": {"s": -0.004, "p": -0.009, "d": 0.003}, "isotropic_a_MHz": {"HSE06": -33.2, "DD-PBE0": -33.0, "r²SCAN": -33.9, "PBEsol": -29.3}, "axial_b_MHz": {"HSE06": -0.55, "DD-PBE0": -0.57, "r²SCAN": -0.63, "PBEsol": -0.47}, "principal_values_in_HSE06_MHz": [-34.3, -33.1, -32.1], "quadrupole_coupling_eQVzz/h_MHz": {"HSE06": 30.9, "DD-PBE0": 31.3, "r²SCAN": 27.9, "PBEsol": 25.6}, "η_in_HSE06": 0.89}, {"nucleus": "⁶⁹Ga", "count": 2, "place_Å": "-0.08 -1.66 -3.23", "from_the_nearest_atom_with_the_most_spin_Å": 2.15, "neighbours": "6 O at 1.92 to 2.15 Å", "spin_on_each_atom": {"HSE06": -0.006, "DD-PBE0": -0.006, "r²SCAN": -0.007, "PBEsol": -0.005}, "spin_in_its_sphere_in_HSE06": {"s": -0.002, "p": -0.004}, "isotropic_a_MHz": {"HSE06": -19.1, "DD-PBE0": -18.7, "r²SCAN": -20.6, "PBEsol": -23.5}, "axial_b_MHz": {"HSE06": -0.24, "DD-PBE0": -0.24, "r²SCAN": -0.36, "PBEsol": -0.12}, "principal_values_in_HSE06_MHz": [-19.5, -19.0, -18.7], "axis_of_b_in_HSE06": "-0.34 0.75 0.57", "quadrupole_coupling_eQVzz/h_MHz": {"HSE06": 27.0, "DD-PBE0": 27.3, "r²SCAN": 25.1, "PBEsol": 22.7}, "η_in_HSE06": 0.22}, {"nucleus": "⁶⁹Ga", "count": 1, "place_Å": "3.01 -1.60 0.41", "from_the_nearest_atom_with_the_most_spin_Å": 4.25, "neighbours": "6 O at 1.91 to 2.13 Å", "spin_on_each_atom": {"HSE06": -0.006, "DD-PBE0": -0.005, "r²SCAN": -0.006, "PBEsol": -0.004}, "spin_in_its_sphere_in_HSE06": {"s": -0.002, "p": -0.004, "d": -0.001}, "isotropic_a_MHz": {"HSE06": -15.9, "DD-PBE0": -15.7, "r²SCAN": -16.5, "PBEsol": -16.0}, "axial_b_MHz": {"HSE06": -0.17, "DD-PBE0": -0.17, "r²SCAN": -0.29, "PBEsol": -0.22}, "principal_values_in_HSE06_MHz": [-16.3, -15.9, -15.7], "axis_of_b_in_HSE06": "0.99 0.14 -0.09", "quadrupole_coupling_eQVzz/h_MHz": {"HSE06": 17.0, "DD-PBE0": 17.3, "r²SCAN": 15.0, "PBEsol": 13.1}, "η_in_HSE06": 0.81}, {"nucleus": "⁶⁹Ga", "count": 1, "place_Å": "1.44 -0.08 3.06", "from_the_nearest_atom_with_the_most_spin_Å": 5.13, "neighbours": "4 O at 1.83 to 1.87 Å", "spin_on_each_atom": {"HSE06": -0.003, "DD-PBE0": -0.003, "r²SCAN": -0.003, "PBEsol": -0.002}, "spin_in_its_sphere_in_HSE06": {"s": -0.001, "p": -0.003, "d": 0.001}, "isotropic_a_MHz": {"HSE06": -12.6, "DD-PBE0": -12.2, "r²SCAN": -15.9, "PBEsol": -14.6}, "axial_b_MHz": {"HSE06": 0.32, "DD-PBE0": 0.32, "r²SCAN": 0.42, "PBEsol": 0.45}, "principal_values_in_HSE06_MHz": [-13.0, -12.8, -12.0], "axis_of_b_in_HSE06": "-0.01 0.20 0.98", "quadrupole_coupling_eQVzz/h_MHz": {"HSE06": 20.5, "DD-PBE0": 20.5, "r²SCAN": 20.0, "PBEsol": 19.5}, "η_in_HSE06": 0.7}], "agreement_between_methods": {"about": "Each is against HSE06. The overlap is 1 − Σ|s − s′|/Σ(|s| + |s′|) over all atoms, and is 1 where their spins are the same. The counts and the mean are over the shells above that have a principal value of 5 MHz or more in HSE06, and the mean is of the changes' sizes, in the principal value whose axis lies nearest to that of HSE06's largest. DD-PBE0 has nearly HSE06's share of exact exchange in this host, so their agreement is little test.", "DD-PBE0": {"overlap_of_the_atoms'_spins": 0.99, "shells_with_the_same_sign_of_a": "7 of 7", "same_strongest_shell": true, "mean_change_in_the_largest_principal_value_percent": 2}, "r²SCAN": {"overlap_of_the_atoms'_spins": 0.92, "shells_with_the_same_sign_of_a": "7 of 7", "same_strongest_shell": true, "mean_change_in_the_largest_principal_value_percent": 9}, "PBEsol": {"overlap_of_the_atoms'_spins": 0.8, "shells_with_the_same_sign_of_a": "7 of 7", "same_strongest_shell": true, "mean_change_in_the_largest_principal_value_percent": 18}}, "host_crystal": {"space_group": "C2/m", "primitive_cell_Å": ["0.0000 3.0398 0.0000", "-1.3888 0.0000 5.6410", "6.1283 -1.5199 0.0022"], "supercell_matrix": [[-2, -2, -1], [-4, 1, 0], [1, -1, -2]], "nearest_image_Å": 12.6}, "run_times": ["a rough start in PBEsol or PBEsol+U, an HSE06 relaxation, and the couplings in HSE06 and then in the three other methods, in VASP (170 atoms): 15,629 s on 32 vCPUs (AMD EPYC)."]}